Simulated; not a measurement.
{"formula": "Pt2Cu", "space_group": "Cmcm", "property": "plasma frequency and Fermi velocity", "method": {"name": "r²SCAN", "program": "The DFT code and BoltzTraP2 26.3.1", "known_error": "In our tests on 28 metals, its plasma frequencies missed the measured ones by 13% in the median and were mostly too high, most of all in the magnets Fe and FeSn, at 1.7 and 2.6 times the measured."}, "notes": ["BoltzTraP2 interpolated the bands from 1017 irreducible k-points. The sums over the Fermi surface are at 300 K, without spin–orbit coupling. The plasma frequency is Drude's, unscreened. All electrons are taken to have one mean free path λ, which isn't calculated. Correlations that make electrons heavier are left out."], "values": {"plasma_frequency_eV": 4.78, "rms_fermi_velocity_1e5_m_per_s": 4.41, "resistivity_times_mean_free_path_1e-16_ohm_m2": 11.3, "lowest_plasma_frequency_eV": 3.82, "highest_plasma_frequency_eV": 5.43, "resistivity_times_mean_free_path_along_best_axis_1e-16_ohm_m2": 8.95, "resistivity_times_mean_free_path_along_worst_axis_1e-16_ohm_m2": 14.6}, "structure": {"cell": {"a": 3.79, "b": 11.561, "c": 3.877}, "sites": [["Pt", "4c", 0, 0.0788, 0.25], ["Pt", "4c", 0, 0.7539, 0.25], ["Cu", "4c", 0, 0.4184, 0.25]], "relaxed_in": "r²SCAN", "starting_structure": "a calculated one from the Alexandria database"}, "ground_state": {"method": "r²SCAN", "program": "dft", "energy_above_hull_meV_per_atom": 27, "magnetic_order": "none"}, "notes_on_the_results": {"notes": ["The plasma frequency is 5.43 eV along a, 4.94 along c and 3.82 along b, with a root mean square of 4.78. On their own k-mesh, these sums have 0.64 states per eV and atom at the Fermi level.", "The resistivity times λ is 8.95 × 10⁻¹⁶ Ω m² along a, 11.7 along c and 14.6 along b, with a harmonic mean of 11.3."]}, "run_times": {"this_property": ["r²SCAN single point with band energies, 3 runs (6 atoms, 540 k-points): from 29 s (bands at 156 k-points) to 49 s (bands at 320 k-points) on 4 vCPUs (Intel Xeon), summing to 1.8 min.", "r²SCAN single point with band energies, 2 runs (6 atoms, 540 k-points): 15 s (bands at 375 k-points) and 22 s (bands at 1,017 k-points) on 16 vCPUs (Intel Xeon).", "BoltzTraP2, band interpolation and Boltzmann transport, 3 runs (6 atoms, 9 bands): from 9 s (156 irreducible k-points) to 16 s (1,017 irreducible k-points) on 4 vCPUs, summing to 35 s.", "Together these used 20 vCPU-minutes."]}}